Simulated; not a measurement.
{"formula": "InBi2", "space_group": "I4/mmm", "property": "optical response and colour of a metal", "method": {"name": "r²SCAN+rVV10", "program": "dft", "known_error": "In our tests on 21 metals, its reflectance near 633 nm missed the measured one by 4 percentage points in the median, but by 19 to 28 in copper, TiN and AuAl₂, and in an earlier test by 38 in VN."}, "notes": ["The spectrum is that of independent particles, without local fields or spin–orbit coupling. The free electrons' damping isn't calculated, but taken as 0.1 eV. The transitions between bands are smeared by 0.1 eV, and their lifetimes, which would smooth peaks and dips, are left out.", "A reflectance is a flat surface's at normal incidence, and the colour is that of its mirror reflection in daylight. They and ε are means over polarisations. The film is free-standing and has that mean ε, and the sunlight is AM1.5G. The sphere is far smaller than the wavelength, and a value for a range is a mean over photon energy.", "Local fields would change ε most for light polarised perpendicular to its layers.", "The lowest plasmon is taken as the first energy at which ε₁ rises through zero with an ε₂ under 2, or under 5 if that zero is sharp. The strongest peak of energy loss can lie far higher. Over 8 eV ε₁ often grazes zero, so the plasmon can be many eV wide, and another zero could have counted. Its energy hasn't been tested against measurement."], "caution": "The crystal's structure or ground state is in some doubt; see the notes after the results.", "values": {"unscreened_plasma_energy_of_free_electrons_eV": 6.85, "least_unscreened_plasma_energy_over_polarisations_eV": 3.84, "polarisation_of_plasmon_and_onset": "across c", "lowest_plasmon_eV": 13.8, "interband_onset_eV": null, "reflectance_percent": {"450 nm": 75, "550 nm": 69, "633 nm": 69, "650 nm": 69}, "permittivity_at_633_nm": {"ε1": -12, "ε2": 31}, "interband_ε2": {"0.5 eV": 42, "0.75 eV": 30, "1 eV": 28, "1.25 eV": 41, "1.5 eV": 32, "2 eV": 28, "3 eV": 15, "5 eV": 4.5}, "plasmonic_quality_−ε1/ε2_at_633_nm": 0.4, "colour_CIELAB": {"L*": 87, "a*": 0, "b*": -4, "C*": 4}, "sunlight_absorbed_by_an_opaque_piece_percent": 28, "daylight_through_a_10_nm_film_percent": 12, "width_of_hyperbolic_range_eV": 0.23, "absorption_of_a_small_sphere_in_water_um2_per_um3": {"400 to 700 nm": 8.3, "700 to 1350 nm": 3.0}, "mean_interband_ε2_from_800_to_2500_nm": 34}, "structure": {"cell": {"a": 3.996, "c": 11.394}, "sites": [["In", "2a", 0, 0, 0], ["Bi", "4e", 0, 0, 0.3637]], "relaxed_in": "r²SCAN+rVV10", "starting_structure": "a calculated one from the Alexandria database"}, "ground_state": {"method": "r²SCAN+rVV10", "program": "dft", "energy_above_hull_meV_per_atom": 136, "magnetic_order": "none"}, "notes_on_the_results": {"notes": ["The free electrons' plasma energy is 6.85 eV (7.9 across c and 3.8 along c). The plasmon is given for light polarised across c, where the crystal conducts best. With the transitions between bands, the lowest plasmon lies at 13.80 eV, where that polarisation's ε₁ rises through zero and ε₂, with the free electrons' part, is 0.43.", "Up to 8 eV, the mean ε₂ of the transitions between bands has local peaks of 43 at 0.6 eV and 41 at 1.2 eV. For light polarised across c, the ε₂ of the transitions between bands is already over 1 at 0.3 eV, the lowest energy that is looked at, so no onset is given. A clear window, in which it stays under 1 just above the plasmon, is looked for only where the plasmon lies under 5 eV.", "At 633 nm, by axis, ε is −21 + 30i across c and 4.3 + 33i along c. Depending on the polarisation, it reflects 74% across c and 59% along c, a contrast of 14 points by the unrounded values.", "The absorption of a small sphere of it in water has no strong, clear peak between 0.5 and 5 eV, but rises to 92 μm² per μm³ by 5 eV. The sphere's plasmon needs ε₁ near −3.5 and a small ε₂.", "From 0.82 eV to 1.05 eV the crystal is hyperbolic: ε₁ is negative for one polarisation and positive for another, and in both larger in size than ε₂. The loss matters least at 0.96 eV, where ε is −47 + 33i across c and 38 + 27i along c. Its lower end is set by the positive ε₁, and just beyond it ε is 23 + 24i along c. Its upper end is set by the negative ε₁, and just beyond it ε is −34 + 34i across c.", "The remaining notes are on the crystal's structure and ground state.", "The crystal's relaxation moved far from the starting structure.", "Another structure of this formula, one built by analogy with a form of TlBi₂, in space group P6/mmm, lies 35 meV per atom below the crystal."]}, "run_times": {"this_property": ["r²SCAN+rVV10 single point with independent-particle optics (3 atoms, 800 k-points, 400-point k-mesh for the optics, 49 bands, k·p interpolation between the k-points): 18 s on 4 vCPUs (Intel Xeon)."]}}